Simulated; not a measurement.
{"formula": "Ca2Ge", "space_group": "Pnma", "property": "point defect", "of": {"defect": "Ca vacancy", "site": ["Ca", "4c", 0.0188, 0.25, 0.1768]}, "method": {"name": "r²SCAN supercell at one k-point, searched from several starting structures in PBEsol, corrected for its size, and set against HSE06's band edges", "program": "VASP 6.6.1, with our DFT code for the band edges and the permittivity, and pydefect 0.10.1 for the correction", "known_error": "This sort of defect wasn't checked systematically, but donors' levels deeper than 0.1 eV were 0.4 eV from measured ones on average, and anion vacancies' 0.6 eV; formation energies were 0.5 eV off for Schottky and Frenkel pairs, nearly all in halides, and a like calculation of neutral oxygen vacancies was 0.8 eV off."}, "caution": "Some of these results are doubtful; see the notes after them.", "values": {"host_band_gap_eV": 0.74, "stable_charges": [0, -1, -2], "transition_levels": [{"charges": "0/-1", "above_valence_band_eV": 0.01, "below_conduction_band_eV": 0.73, "kind": "shallow acceptor"}, {"charges": "-1/-2", "above_valence_band_eV": 0.04, "below_conduction_band_eV": 0.7, "kind": "shallow acceptor"}], "formation_energy_with_fermi_level_at_valence_band_top_eV": {"0": 1.8, "-1": 1.81, "-2": 1.84}, "formation_energy_with_fermi_level_in_mid_gap_eV": 1.1, "growth_for_these_energies": {"favours_the_defect": "most", "chemical_potentials_from_elements_at_0_K_eV": {"Ca": -0.67}, "in_equilibrium_with": ["solid Ca₅Ge₃ from the Materials Project"]}, "opposite_growth": {"chemical_potentials_from_elements_at_0_K_eV": {"Ca": 0.0}, "in_equilibrium_with": ["elemental Ca"], "adds_to_formation_energy_eV": 0.67}}, "structure": {"cell": {"a": 7.654, "b": 4.832, "c": 9.015}, "sites": [["Ca", "4c", 0.0188, 0.25, 0.1768], ["Ca", "4c", 0.1531, 0.25, 0.5757], ["Ge", "4c", 0.2536, 0.25, 0.8966]], "relaxed_in": "r²SCAN", "starting_structure": "a calculated one from the Materials Project"}, "ground_state": {"method": "r²SCAN", "program": "our DFT code", "energy_above_hull_meV_per_atom": 0, "magnetic_order": "none"}, "notes_on_the_results": {"notes": ["Charges from +2 to −2 were calculated, in a supercell of 48 atoms whose images lie 11.8 Å apart. There, at one mean-value k-point, away from Γ, VASP relaxed 22 defect structures with PBEsol, and then, with r²SCAN, the best at each charge that the defect held. A relaxation stops, often at its first step in the second functional, once it is predicted to gain under 4 meV more in the first or 8 meV in the second, and that gain is counted. One that runs out of steps may have up to 50 meV left. The size correction (after Kumagai and Oba) uses a static permittivity of 23 to 27 by axis. Of two sites it is on the one that is lowest at a charge of −2, by 0.10 eV in PBEsol. Its other charges were started only there, and on another site its levels may differ.", "Aligned by the mean electrostatic potential, HSE06's valence-band top lies 0.06 eV below r²SCAN's, and its conduction-band bottom 0.08 eV above r²SCAN's, whose gap is 0.60 eV with the supercell's settings. Unless it is said below, a deep level stays put while those edges move, so its depth changes by that edge's shift.", "The level (0/−1) is shallow: no deeper state of its hole was found by a search that began in PBEsol, and a hydrogen-like model with a calculated band mass of 0.39 free-electron masses binds it by under 0.01 eV. The level (−1/−2) is shallow: no deeper state of its hole was found by a search that began in PBEsol, and a hydrogen-like model with a calculated band mass of 0.39 free-electron masses binds it by roughly 0.035 eV.", "At a charge of −2, its 5 nearest Ge (at first 3.10 to 3.58 Å away) move about 0.25 Å outwards, and its 6 nearest Ca (at first 3.54 to 3.74 Å away) move by up to 0.4 Å inwards.", "At a charge of +2 at least one starting structure didn't settle, or rearranged the whole cell, and is left out. At a charge of 0 or above, the vacancy's holes can bond the anions around it in many ways. So further starting structures brought those anions together, or moved one towards the empty site. The most promising new structures, if any, were also relaxed in r²SCAN, and count where it finds them clearly lower. A still lower one isn't ruled out.", "With the Fermi level at the valence-band top, the formation energy is 2.81 eV at a charge of +2 and 2.83 eV at +1. By these runs those charges are never stable, and in a larger cell the defect may not keep them.", "Another form of this crystal is 1 meV per atom lower, so this one may be unstable to a distortion that this supercell can't hold.", "The remaining notes are on the crystal's structure and ground state.", "At its size, the gap in r²SCAN is typically 20 to 40% too narrow, by our tests, and can be under half the real one."]}, "run_times": {"this_property": ["Our DFT code, r²SCAN single point (12 atoms, 45 k-points): 9 s on 4 vCPUs (AMD EPYC).", "Our DFT code, HSE06 single point with band energies (12 atoms, 54 k-points, bands at 3 k-points): 2.9 min on 16 vCPUs (AMD EPYC).", "Our DFT code, r²SCAN single point with band energies (12 atoms, 72 k-points, bands at 4 k-points): 10 s on 4 vCPUs (AMD EPYC).", "Our DFT code, r²SCAN DFPT Γ-point phonons, permittivity and Born charges with their ground state (12 atoms, 120 k-points, further k-points of its own for the field's response): 1.8 min on 16 vCPUs (AMD EPYC).", "pydefect, finite-size charge corrections, 20 runs: 2 to 3 s each on 4 vCPUs (Intel Xeon), summing to 41 s.", "Its runs, timed or not, include those on the perfect crystal, and any on an element, but not those behind its hull of competing phases."]}}